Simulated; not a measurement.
{"material": "amorphous Al₀.₆Si₀.₄O₁.₇ on monolayer MoS₂", "family": "amorphous insulators on monolayer channels", "design": {"channel": "MoS2", "host": "Al", "guest": "Si", "share": 0.4, "nitrogen": 0}, "what": "one periodic stack of amorphous Al₀.₆Si₀.₄O₁.₇ and monolayer MoS₂, with two interfaces", "formula": "Al30Mo12H8O89S24Si20", "method": "A stack is periodic, with one perfect trigonal prismatic sheet of 12 formula units between the two faces of a film of the insulator. The film was melted and quenched alone by the learned potential PET-MAD, with every mass set to 25 u, and four hydrogens on each face, which extra anions balance (two H₂O in an oxide). Restraints kept it within 21 Å, the anions apart, and each hydrogen on an anion near its face. That potential, with D3's dispersion, laid the sheet on the film and set the stack's height. Then r²SCAN+rVV10 relaxed its atoms for up to about eight steps at Γ, and r²SCAN at one other k-point lined up the sheet and the film's middle by the potentials at their atoms. The insulator's edges are medians over 6 cells of the glass alone, which PET-MAD quenched and r²SCAN relaxed. They are from PBE0 with 1/ε∞ of exact exchange, in one snapshot of PET-MAD's zero-point and 300 K vibrations. The sheet is cut from the 2H crystal, as r²SCAN+rVV10 relaxes that. Its edges are the free sheet's in HSE06, each moved as spin–orbit coupling moves r²SCAN's. The code is our DFT code, but for the crystal, the spin–orbit shifts and the glass's ε∞, which are VASP's.", "check_against_measurements": {"summary": "This method failed its check, against 20 barriers for holes by photoemission on MoS₂ and WS₂ of one or more layers. A change of insulator was 1.31 eV off (root mean square), where 0.5 was allowed and predicting no change gives 1.28. The values were 1.0 eV off, and the worst, one each of TiO₂ and ZnO, 2.5 eV. Three changes of channel on silica were 0.95 eV off, against 0.57. Six conduction edges by internal photoemission were from 0.4 eV too low to 1.4 eV too high. These figures are from before hydrogen was tethered to the anions in the melt. The channel's gap, which the barrier for electrons subtracts, is unchecked, as are the density, the permittivity and the bonds.", "properties": {}}, "caveats": ["The barriers rest on the dipoles of the film's faces, which the potential and the assumed amount of hydrogen set, and the standard errors leave that out. The potential feels no long-range field, and nothing keeps a film unpolarised. So a stack's barriers are for the film's middle, between faces whose own can differ by 2 eV. An insulator that is grown on a sheet may meet it quite differently, and its screening of the sheet's gap isn't included.", "A stack has a gap if r²SCAN gives it over 0.3 eV at its one k-point. The others are averaged in, and the mean is unsound if they are the majority.", "By our own rule, a cell is partly crystallised if its cations' strongest Bragg peak is over half a perfect crystal's. Glassy ones have 0.15 to 0.4 of it, and some lie between.", "The hybrid's gaps of these glasses can miss those of real films by about 2 eV either way. Silica's is 9.9 eV against a measured 8.9 (Afanas'ev and Stesmans, 2000).", "The quick quench leaves defects in some films, such as molecules of water, or silicon with under four anions."], "against_photoemission": "This very pair wasn't compared. In the check's Al₂O₃ on monolayer MoS₂, the insulator's conduction edge over the channel's valence edge is 0.31 eV above one group's measured value, and the barrier for holes is 0.61 eV below one group's measured value. In the check's Al₂O₃ on multilayer MoS₂, the barrier for holes is within 0.1 eV of the median of 2 series of measurements (whose values span 0.0 eV). In the check's Al₀.₇₁Hf₀.₂₉O₁.₆₅ on multilayer MoS₂, the barrier for holes is 0.25 eV below one group's measured value. This design may miss by another amount.", "this_stack": {"electron_barrier_ev": 1.474, "hole_barrier_ev": 4.58, "r2scan_gap_at_one_k_point_ev": 2.124}, "mean_of_all_stacks": {"electron_barrier_ev": 2.426, "hole_barrier_ev": 3.625, "percent_with_a_gap": 100.0}, "partly_crystallised": false, "strongest_bragg_peak_of_the_cations": 0.24, "closest_pair_across_without_hydrogen": {"atoms": "S–O", "angstrom": 2.88}, "hydrogens_on_no_anion": 0, "oxygens_with_two_or_more_hydrogens": 0, "silicons_with_under_four_anions": 0, "quench_ps": 13.8, "structure_from_learned_potential": {"lattice_angstrom": [[11.0, 0.0, 0.0], [-5.5, 9.526, 0.0], [0.0, 0.0, 25.679]], "sites_fractional": [["Mo", 0.1523, 0.649, 0.0628], ["S", 0.8182, 0.3162, 0.0024], ["S", 0.8197, 0.3167, 0.1228], ["Mo", 0.319, 0.9829, 0.0627], ["S", 0.9852, 0.6482, 0.0027], ["S", 0.9858, 0.6499, 0.1233], ["Mo", 0.1531, 0.1495, 0.0625], ["S", 0.8202, 0.8168, 0.002], ["S", 0.8195, 0.8165, 0.123], ["Mo", 0.3194, 0.4822, 0.0625], ["S", 0.9864, 0.1498, 0.002], ["S", 0.9866, 0.1505, 0.1228], ["Mo", 0.4851, 0.815, 0.0631], ["S", 0.1528, 0.4835, 0.0019], ["S", 0.1523, 0.4822, 0.1228], ["Mo", 0.4844, 0.315, 0.063], ["S", 0.1533, 0.983, 0.002], ["S", 0.153, 0.9836, 0.1231], ["Mo", 0.6526, 0.6492, 0.0622], ["S", 0.3192, 0.3154, 0.0019], ["S", 0.3185, 0.3161, 0.1234], ["Mo", 0.8193, 0.9832, 0.0627], ["S", 0.4858, 0.6497, 0.0018], ["S", 0.4877, 0.6493, 0.1225], ["Mo", 0.6512, 0.1489, 0.063], ["S", 0.3187, 0.816, 0.0023], ["S", 0.3188, 0.8161, 0.1234], ["Mo", 0.8182, 0.4828, 0.063], ["S", 0.4853, 0.1491, 0.0023], ["S", 0.4849, 0.1492, 0.1235], ["Mo", 0.9868, 0.8165, 0.0626], ["S", 0.6505, 0.481, 0.0028], ["S", 0.6512, 0.4829, 0.1233], ["Mo", 0.9862, 0.3164, 0.0622], ["S", 0.6503, 0.9811, 0.0032], ["S", 0.6523, 0.9825, 0.1235], ["Al", 0.7312, 0.4134, 0.3829], ["Si", 0.1381, 0.9631, 0.6805], ["O", 0.7276, 0.7971, 0.4646], ["O", 0.2328, 0.8978, 0.8338], ["O", 0.5976, 0.9541, 0.5931], ["O", 0.6302, 0.4571, 0.3367], ["Al", 0.7137, 0.857, 0.67], ["O", 0.3264, 0.8062, 0.6106], ["O", 0.1904, 0.6781, 0.4236], ["O", 0.295, 0.162, 0.8119], ["Al", 0.2077, 0.3289, 0.6006], ["O", 0.5486, 0.2936, 0.6284], ["O", 0.8059, 0.5559, 0.6289], ["O", 0.9898, 0.7964, 0.4528], ["Si", 0.6507, 0.171, 0.7597], ["O", 0.514, 0.9526, 0.8466], ["Si", 0.368, 0.1015, 0.3979], ["Si", 0.758, 0.6516, 0.5913], ["Al", 0.7083, 0.6295, 0.7404], ["O", 0.0194, 0.7001, 0.7912], ["O", 0.8904, 0.7502, 0.5564], ["O", 0.7825, 0.2395, 0.6148], ["Al", 0.2627, 0.1888, 0.5042], ["Si", 0.4085, 0.7082, 0.7286], ["Si", 0.3934, 0.5109, 0.8084], ["O", 0.0924, 0.0338, 0.5184], ["O", 0.1324, 0.4379, 0.606], ["Al", 0.8948, 0.2667, 0.3564], ["O", 0.2361, 0.9504, 0.3946], ["Al", 0.9929, 0.641, 0.6411], ["O", 0.1716, 0.2396, 0.3669], ["O", 0.224, 0.6119, 0.5192], ["O", 0.8478, 0.1136, 0.5232], ["O", 0.3182, 0.54, 0.3289], ["O", 0.6138, 0.89, 0.3977], ["O", 0.7429, 0.1711, 0.2404], ["Al", 0.062, 0.4805, 0.5518], ["O", 0.591, 0.6673, 0.2856], ["O", 0.0553, 0.6251, 0.5799], ["Al", 0.0289, 0.851, 0.518], ["O", 0.0186, 0.3579, 0.8835], ["O", 0.2649, 0.0714, 0.6376], ["O", 0.7714, 0.3143, 0.3301], ["Si", 0.0048, 0.1442, 0.6676], ["Al", 0.693, 0.4315, 0.6802], ["O", 0.3502, 0.8004, 0.7534], ["O", 0.9655, 0.019, 0.4131], ["O", 0.4829, 0.5103, 0.8567], ["O", 0.0461, 0.976, 0.3227], ["O", 0.6356, 0.3573, 0.4385], ["Si", 0.6829, 0.039, 0.8458], ["O", 0.3492, 0.5833, 0.2181], ["O", 0.9115, 0.7473, 0.2625], ["O", 0.5629, 0.2547, 0.2664], ["Si", 0.2786, 0.6139, 0.459], ["Al", 0.8216, 0.2341, 0.4796], ["O", 0.0084, 0.7609, 0.893], ["O", 0.9577, 0.3847, 0.5028], ["Al", 0.6173, 0.0433, 0.3896], ["O", 0.9938, 0.9489, 0.8057], ["Si", 0.0273, 0.0941, 0.3573], ["O", 0.7326, 0.6678, 0.8073], ["O", 0.444, 0.7226, 0.4662], ["O", 0.7539, 0.5154, 0.8911], ["O", 0.7096, 0.2927, 0.7122], ["O", 0.4824, 0.1131, 0.772], ["O", 0.0027, 0.4442, 0.7857], ["Si", 0.9764, 0.8059, 0.3199], ["O", 0.3907, 0.3989, 0.6119], ["Al", 0.3905, 0.932, 0.8009], ["Si", 0.4766, 0.9037, 0.6355], ["Si", 0.5851, 0.7575, 0.4326], ["Si", 0.0943, 0.4727, 0.8382], ["Si", 0.4942, 0.3223, 0.3043], ["O", 0.6547, 0.1776, 0.5128], ["O", 0.6775, 0.0626, 0.7264], ["Al", 0.1617, 0.9941, 0.7963], ["Al", 0.3996, 0.5349, 0.2739], ["O", 0.5851, 0.0568, 0.3242], ["O", 0.8954, 0.5268, 0.4016], ["Si", 0.4293, 0.2561, 0.7777], ["Al", 0.8188, 0.8585, 0.7967], ["O", 0.8168, 0.5571, 0.7259], ["O", 0.9718, 0.2676, 0.6924], ["O", 0.63, 0.5169, 0.5603], ["Al", 0.785, 0.1804, 0.677], ["O", 0.2416, 0.4669, 0.4365], ["O", 0.4776, 0.0397, 0.6623], ["O", 0.829, 0.036, 0.6587], ["O", 0.0513, 0.8152, 0.6523], ["Al", 0.2242, 0.7499, 0.5563], ["O", 0.0453, 0.1582, 0.6047], ["Al", 0.0108, 0.1326, 0.5378], ["Al", 0.0515, 0.5856, 0.3719], ["O", 0.7057, 0.7406, 0.6228], ["O", 0.8326, 0.751, 0.3603], ["Al", 0.6399, 0.5113, 0.8442], ["Al", 0.1228, 0.4436, 0.6778], ["O", 0.3066, 0.5583, 0.6981], ["Al", 0.5382, 0.22, 0.4777], ["O", 0.2404, 0.4808, 0.8218], ["Si", 0.6594, 0.1923, 0.2877], ["O", 0.0401, 0.5515, 0.6876], ["O", 0.4152, 0.3842, 0.273], ["O", 0.1941, 0.8505, 0.5102], ["O", 0.7622, 0.1062, 0.9016], ["O", 0.2107, 0.9622, 0.7337], ["O", 0.144, 0.6282, 0.8627], ["Al", 0.1575, 0.8179, 0.4389], ["O", 0.436, 0.2539, 0.536], ["Al", 0.7154, 0.116, 0.5668], ["O", 0.7871, 0.1874, 0.4138], ["O", 0.0631, 0.7303, 0.3371], ["Al", 0.3819, 0.4094, 0.6948], ["O", 0.4152, 0.2426, 0.7102], ["O", 0.7399, 0.9431, 0.8232], ["O", 0.5562, 0.6256, 0.397], ["Si", 0.5051, 0.3726, 0.5819], ["Al", 0.9678, 0.5586, 0.7514], ["Al", 0.6516, 0.6287, 0.3446], ["O", 0.76, 0.8064, 0.7275], ["O", 0.729, 0.1898, 0.8145], ["O", 0.4808, 0.657, 0.7722], ["O", 0.5786, 0.5072, 0.695], ["Al", 0.2108, 0.4136, 0.371], ["O", 0.9187, 0.1356, 0.3305], ["O", 0.376, 0.3908, 0.7649], ["Si", 0.4219, 0.1492, 0.6613], ["O", 0.0449, 0.0363, 0.6934], ["O", 0.1971, 0.3085, 0.6734], ["O", 0.5843, 0.3699, 0.7986], ["O", 0.0526, 0.4263, 0.3595], ["Si", 0.0955, 0.7401, 0.8467], ["O", 0.5201, 0.8117, 0.6787], ["O", 0.4113, 0.2021, 0.3484], ["O", 0.3508, 0.1772, 0.4505], ["Al", 0.8702, 0.8407, 0.4242], ["O", 0.4967, 0.0815, 0.4236], ["O", 0.1913, 0.2878, 0.5304], ["H", 0.6082, 0.7621, 0.2827], ["H", 0.7639, 0.2296, 0.2099], ["H", 0.8887, 0.8047, 0.241], ["H", 0.2788, 0.6094, 0.2223], ["H", 0.9243, 0.2786, 0.8801], ["H", 0.7514, 0.4313, 0.9027], ["H", 0.8094, 0.0596, 0.9154], ["H", 0.9156, 0.677, 0.8974]]}, "structure_after_r2scan": {"lattice_angstrom": [[11.0, 0.0, 0.0], [-5.5, 9.526, 0.0], [0.0, 0.0, 25.679]], "sites_fractional": [["Mo", 0.1907, 0.5926, 0.0657], ["S", 0.8587, 0.2611, 0.0061], ["S", 0.8583, 0.2603, 0.1268], ["Mo", 0.3576, 0.927, 0.0654], ["S", 0.0236, 0.5927, 0.0051], ["S", 0.0257, 0.5941, 0.1271], ["Mo", 0.1908, 0.093, 0.0662], ["S", 0.8569, 0.7592, 0.0057], ["S", 0.8583, 0.7604, 0.1271], ["Mo", 0.3581, 0.4266, 0.0665], ["S", 0.0244, 0.0932, 0.0053], ["S", 0.0247, 0.0932, 0.1272], ["Mo", 0.5241, 0.7587, 0.0661], ["S", 0.1917, 0.4259, 0.0051], ["S", 0.1908, 0.4261, 0.1267], ["Mo", 0.5238, 0.259, 0.0669], ["S", 0.1904, 0.9266, 0.0049], ["S", 0.1914, 0.9265, 0.1267], ["Mo", 0.6906, 0.593, 0.0666], ["S", 0.3582, 0.2598, 0.0056], ["S", 0.3569, 0.2592, 0.1275], ["Mo", 0.8582, 0.9268, 0.0663], ["S", 0.5245, 0.5923, 0.0052], ["S", 0.5247, 0.5932, 0.1272], ["Mo", 0.6906, 0.0932, 0.0664], ["S", 0.3576, 0.7593, 0.0048], ["S", 0.3575, 0.7612, 0.1255], ["Mo", 0.8583, 0.4273, 0.0668], ["S", 0.525, 0.0944, 0.0053], ["S", 0.5233, 0.0917, 0.1272], ["Mo", 0.0247, 0.7598, 0.066], ["S", 0.6904, 0.4251, 0.0067], ["S", 0.6907, 0.4265, 0.1278], ["Mo", 0.0251, 0.2599, 0.0662], ["S", 0.6914, 0.9261, 0.0059], ["S", 0.6905, 0.9257, 0.1271], ["Al", 0.7242, 0.4255, 0.3822], ["Si", 0.1306, 0.9793, 0.6797], ["O", 0.7185, 0.8074, 0.4632], ["O", 0.2204, 0.9121, 0.8315], ["O", 0.5888, 0.9706, 0.5921], ["O", 0.6234, 0.4691, 0.3363], ["Al", 0.7057, 0.8735, 0.6696], ["O", 0.3179, 0.8206, 0.6097], ["O", 0.1831, 0.6901, 0.4224], ["O", 0.2857, 0.1786, 0.811], ["Al", 0.1983, 0.3437, 0.5993], ["O", 0.5403, 0.3097, 0.6279], ["O", 0.7981, 0.5713, 0.6277], ["O", 0.9821, 0.8099, 0.4522], ["Si", 0.641, 0.186, 0.7596], ["O", 0.4953, 0.9555, 0.8388], ["Si", 0.3606, 0.1144, 0.3976], ["Si", 0.7505, 0.6678, 0.5906], ["Al", 0.6996, 0.6461, 0.7397], ["O", 0.0078, 0.7134, 0.7901], ["O", 0.8824, 0.7667, 0.5555], ["O", 0.7738, 0.256, 0.6145], ["Al", 0.2552, 0.2039, 0.5035], ["Si", 0.397, 0.7228, 0.7263], ["Si", 0.3806, 0.5266, 0.8071], ["O", 0.0857, 0.0479, 0.5179], ["O", 0.1226, 0.4524, 0.6049], ["Al", 0.8862, 0.2778, 0.3552], ["O", 0.2283, 0.9639, 0.3939], ["Al", 0.985, 0.6563, 0.6403], ["O", 0.1635, 0.2513, 0.3654], ["O", 0.2149, 0.6242, 0.5181], ["O", 0.8398, 0.1293, 0.5225], ["O", 0.3095, 0.5516, 0.3267], ["O", 0.6044, 0.9033, 0.3979], ["O", 0.7333, 0.1751, 0.2424], ["Al", 0.0518, 0.4947, 0.5508], ["O", 0.5867, 0.6742, 0.2836], ["O", 0.0472, 0.6403, 0.579], ["Al", 0.0224, 0.8649, 0.5173], ["O", 0.0065, 0.3691, 0.8821], ["O", 0.2568, 0.0881, 0.6367], ["O", 0.7627, 0.3257, 0.3295], ["Si", 0.9972, 0.1605, 0.6668], ["Al", 0.6842, 0.4471, 0.6795], ["O", 0.3323, 0.8129, 0.7478], ["O", 0.9582, 0.0306, 0.4119], ["O", 0.4699, 0.5257, 0.8551], ["O", 0.0386, 0.9881, 0.3211], ["O", 0.6293, 0.3704, 0.4379], ["Si", 0.6627, 0.0474, 0.846], ["O", 0.361, 0.608, 0.216], ["O", 0.8996, 0.7512, 0.2634], ["O", 0.555, 0.2672, 0.2656], ["Si", 0.2693, 0.6246, 0.4579], ["Al", 0.8125, 0.249, 0.4786], ["O", 0.0007, 0.7789, 0.8922], ["O", 0.948, 0.4005, 0.5014], ["Al", 0.608, 0.0562, 0.3893], ["O", 0.9827, 0.9646, 0.8027], ["Si", 0.0193, 0.1056, 0.3559], ["O", 0.7214, 0.6835, 0.8065], ["O", 0.4351, 0.731, 0.4652], ["O", 0.742, 0.5386, 0.8916], ["O", 0.7016, 0.3093, 0.7121], ["O", 0.4723, 0.1301, 0.7698], ["O", 0.9878, 0.4558, 0.7848], ["Si", 0.9694, 0.8182, 0.3192], ["O", 0.381, 0.4133, 0.6112], ["Al", 0.3732, 0.9452, 0.7952], ["Si", 0.468, 0.9193, 0.6346], ["Si", 0.5763, 0.7688, 0.4312], ["Si", 0.0805, 0.4853, 0.8373], ["Si", 0.4873, 0.335, 0.3038], ["O", 0.6465, 0.1926, 0.5123], ["O", 0.668, 0.0785, 0.7255], ["Al", 0.1509, 0.0116, 0.7958], ["Al", 0.3957, 0.5492, 0.2726], ["O", 0.5721, 0.0701, 0.3247], ["O", 0.8888, 0.5391, 0.4004], ["Si", 0.4198, 0.2735, 0.7769], ["Al", 0.8068, 0.8745, 0.7971], ["O", 0.8078, 0.5741, 0.7246], ["O", 0.9633, 0.2833, 0.6917], ["O", 0.6208, 0.5335, 0.5599], ["Al", 0.7767, 0.1967, 0.6767], ["O", 0.2315, 0.4773, 0.435], ["O", 0.4677, 0.0548, 0.6615], ["O", 0.8207, 0.0523, 0.6579], ["O", 0.0454, 0.8309, 0.6516], ["Al", 0.2169, 0.7633, 0.5552], ["O", 0.036, 0.1733, 0.6036], ["Al", 0.0021, 0.1457, 0.5368], ["Al", 0.0444, 0.5968, 0.3705], ["O", 0.6993, 0.758, 0.6223], ["O", 0.8263, 0.7639, 0.3595], ["Al", 0.6281, 0.5282, 0.844], ["Al", 0.113, 0.4583, 0.6767], ["O", 0.2977, 0.5727, 0.6957], ["Al", 0.5302, 0.2344, 0.4773], ["O", 0.227, 0.4957, 0.8194], ["Si", 0.6494, 0.2031, 0.2873], ["O", 0.0297, 0.5651, 0.6867], ["O", 0.4046, 0.3945, 0.2737], ["O", 0.187, 0.8635, 0.5088], ["O", 0.717, 0.1091, 0.9044], ["O", 0.2044, 0.9814, 0.7331], ["O", 0.1311, 0.6413, 0.8613], ["Al", 0.1478, 0.8291, 0.4371], ["O", 0.4278, 0.27, 0.5355], ["Al", 0.7081, 0.1326, 0.5665], ["O", 0.779, 0.2, 0.413], ["O", 0.0579, 0.7452, 0.3382], ["Al", 0.3731, 0.4252, 0.6935], ["O", 0.4058, 0.26, 0.7091], ["O", 0.7311, 0.9587, 0.8259], ["O", 0.5486, 0.6389, 0.3945], ["Si", 0.4967, 0.3885, 0.5814], ["Al", 0.956, 0.5717, 0.7506], ["Al", 0.6467, 0.6417, 0.3429], ["O", 0.7488, 0.8227, 0.7275], ["O", 0.7154, 0.2002, 0.8148], ["O", 0.4678, 0.6734, 0.7709], ["O", 0.5697, 0.5235, 0.6941], ["Al", 0.2031, 0.4256, 0.369], ["O", 0.9095, 0.1463, 0.3297], ["O", 0.3654, 0.4069, 0.7636], ["Si", 0.4134, 0.1654, 0.661], ["O", 0.0358, 0.0508, 0.692], ["O", 0.1871, 0.3227, 0.6721], ["O", 0.5744, 0.3871, 0.798], ["O", 0.0443, 0.4374, 0.3581], ["Si", 0.0839, 0.7543, 0.8457], ["O", 0.5119, 0.8274, 0.6774], ["O", 0.4053, 0.2157, 0.3484], ["O", 0.3433, 0.1905, 0.4503], ["Al", 0.8621, 0.8527, 0.4234], ["O", 0.4885, 0.0943, 0.4239], ["O", 0.1818, 0.3018, 0.5291], ["H", 0.6223, 0.7665, 0.269], ["H", 0.7654, 0.2287, 0.2106], ["H", 0.9092, 0.8066, 0.2331], ["H", 0.2862, 0.6288, 0.2163], ["H", 0.909, 0.2968, 0.8804], ["H", 0.7195, 0.4639, 0.916], ["H", 0.725, 0.0477, 0.9293], ["H", 0.9082, 0.6968, 0.8988]]}, "definitions": "The barrier for holes is the channel's valence edge less the insulator's, and that for electrons is the insulator's conduction edge less the channel's. By our own rule, the glass's valence edge passes over one filled level for every 20 anions, which in oxides usually puts it 0.2 to 0.7 eV under the highest, and with nitrogen can put it further. Its conduction edge passes over up to as many empty levels that are spread over fewer than ten atoms.", "run_times": ["r²SCAN and HSE06 on the channel in our DFT code, 2 runs (3 to 12 atoms): 8 to 30 s each on 16 vCPUs (AMD EPYC, Intel Xeon).", "melt, quench and vibrations of the glass with PET-MAD, 6 runs (116 atoms): 2,317 to 2,415 s each on 4 vCPUs (AMD EPYC).", "r²SCAN relaxation of the glass in our DFT code, 6 runs (116 atoms): 118 to 211 s each on 16 vCPUs (AMD EPYC, Intel Xeon).", "levels of the glass in our DFT code, once with HSE06 and twice with dielectric-dependent PBE0, 6 runs (116 atoms): 167 to 314 s each on 16 vCPUs (AMD EPYC, Intel Xeon).", "melt and quench of the film with PET-MAD, 16 runs (147 atoms): 955 to 2,383 s each on 4 vCPUs (AMD EPYC, Intel Xeon).", "relaxation of the sheet on the film with PET-MAD and D3, 16 runs (183 atoms): 192 to 834 s each on 4 vCPUs (AMD EPYC, Intel Xeon).", "r²SCAN+rVV10 relaxation of the stack in our DFT code, 16 runs (183 atoms): 45 to 253 s each on 16 vCPUs (AMD EPYC, Intel Xeon)."]}